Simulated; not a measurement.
{"material": "amorphous PrScO₃ on GaN", "family": "amorphous insulators on GaN and silicon carbide", "design": {"channel": "GaN", "host": "Sc", "guest": "Pr", "share": 0.5, "nitrogen": 0}, "what": "one periodic stack of amorphous PrScO₃ and GaN(0001), with two interfaces", "formula": "Ga120Pr21Sc21H18N120O72", "method": "Quenched from the melt with the learned potential PET-MAD, and partly relaxed in r²SCAN (our DFT code) with the channel's inner planes held. The barriers use this stack's line-up, HSE06 edges for the channel, and dielectric-dependent PBE0 edges for the vibrating glass. The channel is two mirrored halves, whose backs are capped with hydrogen and face each other across a gap.", "check_against_measurements": {"summary": "Barriers for holes were compared with 18 photoemission values from three groups, mostly of simple oxides on GaN. A change of insulator within one group's values was 0.63 eV off, against 1.03 eV for predicting no change, but among the metal oxides alone it was hardly better than predicting no change. Barriers for electrons failed the same check (1.6 eV off, no better than no change), and oxynitrides, the interface's own dipole and the other properties are unchecked.", "properties": {"barrier for holes": {"bar": "missed, with an error in a change of 0.63 eV, where 0.5 was allowed and predicting no change gives 1.03", "least_change_taken_as_resolved": "0.65 eV"}}, "failed": {"barrier for electrons": "an error in a change of 1.63 eV, against a bar of 0.50 and 1.60 for predicting no change"}}, "known_limit": "Against 12 measured cases on GaN and SiC, ten of this method's conduction edges were within about 0.8 eV, as often high as low. MgO's was about 3 eV too low, and that of an oxide of Al and Ti 1.5 eV too high. So a change in the barrier for electrons between insulators was no better than predicting none. Where our DFT code holds a lanthanide's 4f shell in the core, it uses pslibrary's PAW files with an added f projector. That projector was set by agreement with VASP, so a repeat in VASP isn't wholly independent.", "caveats": ["The learned potential treated Pr as La. DFT has Pr with its 4f shell in the core, so the edges leave out any 4f levels.", "By our own rule, a cell is partly crystallised if its cations' strongest Bragg peak is over half a perfect crystal's. Glassy ones have 0.15 to 0.4 of it, and some lie between.", "The hybrid's gaps of these glasses can miss those of real films by about 2 eV either way. Silica's is 9.9 eV against a measured 8.9 (Afanas'ev and Stesmans, 2000), and MgO's barriers on GaN are 2.3 eV for holes and 0.1 for electrons, against a measured 1.2 and 2.8 (Supardan and colleagues, 2019)."], "quench_ps": 13.8, "partly_crystallised": false, "strongest_bragg_peak_of_the_cations": 0.439, "barriers_ev": {"electrons": 1.696, "holes": 0.489}, "r2scan_gap_at_one_k_point_ev": 2.406, "largest_force_left_ev_angstrom": 0.124, "structure_from_learned_potential": {"lattice_angstrom": [[9.567, 5.524, 0.0], [-9.567, 5.524, 0.0], [0.0, 0.0, 46.574]], "sites_fractional": [["Ga", 0.0033, 0.4973, 0.6035], ["Ga", 0.1705, 0.8389, 0.6009], ["Ga", 0.0008, 0.0004, 0.6064], ["Ga", 0.1754, 0.3341, 0.6034], ["Ga", 0.336, 0.6715, 0.5981], ["Ga", 0.3436, 0.1669, 0.6035], ["Ga", 0.5034, 0.5048, 0.6021], ["Ga", 0.6652, 0.8282, 0.603], ["Ga", 0.506, 0.0, 0.604], ["Ga", 0.6687, 0.3364, 0.5925], ["Ga", 0.8403, 0.6704, 0.6035], ["Ga", 0.8442, 0.1718, 0.604], ["N", 0.1632, 0.6666, 0.588], ["N", 0.3418, 0.0022, 0.5883], ["N", 0.1722, 0.1641, 0.5907], ["N", 0.3364, 0.5018, 0.5881], ["N", 0.5067, 0.8385, 0.5875], ["N", 0.5016, 0.3372, 0.5876], ["N", 0.6725, 0.6669, 0.5885], ["N", 0.8339, 0.0002, 0.5905], ["N", 0.6739, 0.1699, 0.5893], ["N", 0.8396, 0.5023, 0.5887], ["N", 0.0022, 0.8375, 0.589], ["N", 0.0081, 0.3349, 0.5889], ["Ga", 0.1656, 0.6667, 0.5462], ["Ga", 0.3347, 0.0004, 0.5467], ["Ga", 0.1665, 0.1653, 0.5479], ["Ga", 0.3331, 0.4993, 0.5463], ["Ga", 0.5019, 0.8348, 0.5461], ["Ga", 0.4972, 0.3336, 0.5453], ["Ga", 0.6676, 0.667, 0.5468], ["Ga", 0.8338, 0.9996, 0.5478], ["Ga", 0.6675, 0.1638, 0.5461], ["Ga", 0.8372, 0.5035, 0.5458], ["Ga", 0.0001, 0.8349, 0.5471], ["Ga", 0.0012, 0.3335, 0.547], ["N", 0.0, 0.5, 0.5329], ["N", 0.1667, 0.8333, 0.5329], ["N", 0.0, 0.0, 0.5329], ["N", 0.1667, 0.3333, 0.5329], ["N", 0.3333, 0.6667, 0.5329], ["N", 0.3333, 0.1667, 0.5329], ["N", 0.5, 0.5, 0.5329], ["N", 0.6667, 0.8333, 0.5329], ["N", 0.5, 0.0, 0.5329], ["N", 0.6667, 0.3333, 0.5329], ["N", 0.8333, 0.6667, 0.5329], ["N", 0.8333, 0.1667, 0.5329], ["Ga", 0.0, 0.5, 0.4909], ["Ga", 0.1667, 0.8333, 0.4909], ["Ga", 0.0, 0.0, 0.4909], ["Ga", 0.1667, 0.3333, 0.4909], ["Ga", 0.3333, 0.6667, 0.4909], ["Ga", 0.3333, 0.1667, 0.4909], ["Ga", 0.5, 0.5, 0.4909], ["Ga", 0.6667, 0.8333, 0.4909], ["Ga", 0.5, 0.0, 0.4909], ["Ga", 0.6667, 0.3333, 0.4909], ["Ga", 0.8333, 0.6667, 0.4909], ["Ga", 0.8333, 0.1667, 0.4909], ["N", 0.1667, 0.6667, 0.4772], ["N", 0.3333, 1.0, 0.4772], ["N", 0.1667, 0.1667, 0.4772], ["N", 0.3333, 0.5, 0.4772], ["N", 0.5, 0.8333, 0.4772], ["N", 0.5, 0.3333, 0.4772], ["N", 0.6667, 0.6667, 0.4772], ["N", 0.8333, 1.0, 0.4772], ["N", 0.6667, 0.1667, 0.4772], ["N", 0.8333, 0.5, 0.4772], ["N", 0.0, 0.8333, 0.4772], ["N", 1.0, 0.3333, 0.4772], ["Ga", 0.1667, 0.6667, 0.4351], ["Ga", 0.3333, 1.0, 0.4351], ["Ga", 0.1667, 0.1667, 0.4351], ["Ga", 0.3333, 0.5, 0.4351], ["Ga", 0.5, 0.8333, 0.4351], ["Ga", 0.5, 0.3333, 0.4351], ["Ga", 0.6667, 0.6667, 0.4351], ["Ga", 0.8333, 1.0, 0.4351], ["Ga", 0.6667, 0.1667, 0.4351], ["Ga", 0.8333, 0.5, 0.4351], ["Ga", 0.0, 0.8333, 0.4351], ["Ga", 1.0, 0.3333, 0.4351], ["N", 0.0, 0.5, 0.4214], ["N", 0.1667, 0.8333, 0.4214], ["N", 0.0, 0.0, 0.4214], ["N", 0.1667, 0.3333, 0.4214], ["N", 0.3333, 0.6667, 0.4214], ["N", 0.3333, 0.1667, 0.4214], ["N", 0.5, 0.5, 0.4214], ["N", 0.6667, 0.8333, 0.4214], ["N", 0.5, 0.0, 0.4214], ["N", 0.6667, 0.3333, 0.4214], ["N", 0.8333, 0.6667, 0.4214], ["N", 0.8333, 0.1667, 0.4214], ["Ga", 0.0, 0.5, 0.3794], ["Ga", 0.1667, 0.8333, 0.3794], ["Ga", 0.0, 0.0, 0.3794], ["Ga", 0.1667, 0.3333, 0.3794], ["Ga", 0.3333, 0.6667, 0.3794], ["Ga", 0.3333, 0.1667, 0.3794], ["Ga", 0.5, 0.5, 0.3794], ["Ga", 0.6667, 0.8333, 0.3794], ["Ga", 0.5, 0.0, 0.3794], ["Ga", 0.6667, 0.3333, 0.3794], ["Ga", 0.8333, 0.6667, 0.3794], ["Ga", 0.8333, 0.1667, 0.3794], ["N", 0.1667, 0.6667, 0.3656], ["N", 0.3333, 1.0, 0.3656], ["N", 0.1667, 0.1667, 0.3656], ["N", 0.3333, 0.5, 0.3656], ["N", 0.5, 0.8333, 0.3656], ["N", 0.5, 0.3333, 0.3656], ["N", 0.6667, 0.6667, 0.3656], ["N", 0.8333, 1.0, 0.3656], ["N", 0.6667, 0.1667, 0.3656], ["N", 0.8333, 0.5, 0.3656], ["N", 0.0, 0.8333, 0.3656], ["N", 1.0, 0.3333, 0.3656], ["H", 0.3333, 1.0, 0.3437], ["H", 0.1667, 0.1667, 0.3437], ["H", 0.3333, 0.5, 0.3437], ["H", 0.5, 0.8333, 0.3437], ["H", 0.6667, 0.6667, 0.3437], ["H", 0.6667, 0.1667, 0.3437], ["H", 0.8333, 0.5, 0.3437], ["H", 0.0, 0.8333, 0.3437], ["H", 1.0, 0.3333, 0.3437], ["Ga", 0.9878, 0.4939, 0.0009], ["Ga", 0.1621, 0.8301, 0.008], ["Ga", 0.993, 0.9952, 0.9994], ["Ga", 0.1609, 0.3252, 0.0012], ["Ga", 0.3293, 0.6634, 0.0022], ["Ga", 0.3293, 0.1645, 0.0002], ["Ga", 0.4917, 0.4939, 0.9993], ["Ga", 0.6583, 0.8273, 0.9977], ["Ga", 0.4997, 0.9991, 0.9981], ["Ga", 0.6568, 0.3315, 0.9995], ["Ga", 0.8204, 0.6605, 0.0005], ["Ga", 0.8309, 0.1599, 0.9983], ["N", 0.1583, 0.6608, 0.0147], ["N", 0.3313, 0.9976, 0.0133], ["N", 0.1606, 0.1591, 0.0143], ["N", 0.3267, 0.4946, 0.0142], ["N", 0.4962, 0.832, 0.0134], ["N", 0.4926, 0.3294, 0.0145], ["N", 0.6563, 0.663, 0.0139], ["N", 0.8257, 0.9922, 0.0131], ["N", 0.6653, 0.1666, 0.0124], ["N", 0.8243, 0.496, 0.0141], ["N", 0.993, 0.8281, 0.0135], ["N", 0.9942, 0.3294, 0.0134], ["Ga", 0.1657, 0.6642, 0.0571], ["Ga", 0.3358, 0.002, 0.0563], ["Ga", 0.1661, 0.1657, 0.0559], ["Ga", 0.3332, 0.4988, 0.056], ["Ga", 0.5009, 0.8341, 0.0554], ["Ga", 0.4998, 0.3336, 0.0559], ["Ga", 0.6646, 0.6666, 0.0556], ["Ga", 0.8317, 0.9989, 0.0552], ["Ga", 0.6673, 0.1672, 0.0548], ["Ga", 0.8318, 0.4992, 0.0559], ["Ga", 0.9971, 0.833, 0.0565], ["Ga", 0.9989, 0.3321, 0.0556], ["N", 0.0, 0.5, 0.0695], ["N", 0.1667, 0.8333, 0.0695], ["N", 0.0, 0.0, 0.0695], ["N", 0.1667, 0.3333, 0.0695], ["N", 0.3333, 0.6667, 0.0695], ["N", 0.3333, 0.1667, 0.0695], ["N", 0.5, 0.5, 0.0695], ["N", 0.6667, 0.8333, 0.0695], ["N", 0.5, 0.0, 0.0695], ["N", 0.6667, 0.3333, 0.0695], ["N", 0.8333, 0.6667, 0.0695], ["N", 0.8333, 0.1667, 0.0695], ["Ga", 0.0, 0.5, 0.1115], ["Ga", 0.1667, 0.8333, 0.1115], ["Ga", 0.0, 0.0, 0.1115], ["Ga", 0.1667, 0.3333, 0.1115], ["Ga", 0.3333, 0.6667, 0.1115], ["Ga", 0.3333, 0.1667, 0.1115], ["Ga", 0.5, 0.5, 0.1115], ["Ga", 0.6667, 0.8333, 0.1115], ["Ga", 0.5, 0.0, 0.1115], ["Ga", 0.6667, 0.3333, 0.1115], ["Ga", 0.8333, 0.6667, 0.1115], ["Ga", 0.8333, 0.1667, 0.1115], ["N", 0.1667, 0.6667, 0.1253], ["N", 0.3333, 1.0, 0.1253], ["N", 0.1667, 0.1667, 0.1253], ["N", 0.3333, 0.5, 0.1253], ["N", 0.5, 0.8333, 0.1253], ["N", 0.5, 0.3333, 0.1253], ["N", 0.6667, 0.6667, 0.1253], ["N", 0.8333, 1.0, 0.1253], ["N", 0.6667, 0.1667, 0.1253], ["N", 0.8333, 0.5, 0.1253], ["N", 0.0, 0.8333, 0.1253], ["N", 1.0, 0.3333, 0.1253], ["Ga", 0.1667, 0.6667, 0.1673], ["Ga", 0.3333, 1.0, 0.1673], ["Ga", 0.1667, 0.1667, 0.1673], ["Ga", 0.3333, 0.5, 0.1673], ["Ga", 0.5, 0.8333, 0.1673], ["Ga", 0.5, 0.3333, 0.1673], ["Ga", 0.6667, 0.6667, 0.1673], ["Ga", 0.8333, 1.0, 0.1673], ["Ga", 0.6667, 0.1667, 0.1673], ["Ga", 0.8333, 0.5, 0.1673], ["Ga", 0.0, 0.8333, 0.1673], ["Ga", 1.0, 0.3333, 0.1673], ["N", 0.0, 0.5, 0.181], ["N", 0.1667, 0.8333, 0.181], ["N", 0.0, 0.0, 0.181], ["N", 0.1667, 0.3333, 0.181], ["N", 0.3333, 0.6667, 0.181], ["N", 0.3333, 0.1667, 0.181], ["N", 0.5, 0.5, 0.181], ["N", 0.6667, 0.8333, 0.181], ["N", 0.5, 0.0, 0.181], ["N", 0.6667, 0.3333, 0.181], ["N", 0.8333, 0.6667, 0.181], ["N", 0.8333, 0.1667, 0.181], ["Ga", 0.0, 0.5, 0.2231], ["Ga", 0.1667, 0.8333, 0.2231], ["Ga", 0.0, 0.0, 0.2231], ["Ga", 0.1667, 0.3333, 0.2231], ["Ga", 0.3333, 0.6667, 0.2231], ["Ga", 0.3333, 0.1667, 0.2231], ["Ga", 0.5, 0.5, 0.2231], ["Ga", 0.6667, 0.8333, 0.2231], ["Ga", 0.5, 0.0, 0.2231], ["Ga", 0.6667, 0.3333, 0.2231], ["Ga", 0.8333, 0.6667, 0.2231], ["Ga", 0.8333, 0.1667, 0.2231], ["N", 0.1667, 0.6667, 0.2368], ["N", 0.3333, 1.0, 0.2368], ["N", 0.1667, 0.1667, 0.2368], ["N", 0.3333, 0.5, 0.2368], ["N", 0.5, 0.8333, 0.2368], ["N", 0.5, 0.3333, 0.2368], ["N", 0.6667, 0.6667, 0.2368], ["N", 0.8333, 1.0, 0.2368], ["N", 0.6667, 0.1667, 0.2368], ["N", 0.8333, 0.5, 0.2368], ["N", 0.0, 0.8333, 0.2368], ["N", 1.0, 0.3333, 0.2368], ["H", 0.3333, 1.0, 0.2587], ["H", 0.1667, 0.1667, 0.2587], ["H", 0.3333, 0.5, 0.2587], ["H", 0.5, 0.8333, 0.2587], ["H", 0.6667, 0.6667, 0.2587], ["H", 0.6667, 0.1667, 0.2587], ["H", 0.8333, 0.5, 0.2587], ["H", 0.0, 0.8333, 0.2587], ["H", 1.0, 0.3333, 0.2587], ["O", 0.9775, 0.4758, 0.8217], ["O", 0.2742, 0.2936, 0.9074], ["Pr", 0.6629, 0.1538, 0.8657], ["O", 0.5065, 0.0028, 0.9591], ["O", 0.7494, 0.9463, 0.7267], ["Pr", 0.9128, 0.3079, 0.7414], ["O", 0.9808, 0.4946, 0.9606], ["Pr", 0.0206, 0.6846, 0.766], ["O", 0.6898, 0.6219, 0.745], ["O", 0.0259, 0.1233, 0.8187], ["O", 0.6238, 0.4056, 0.7959], ["O", 0.9103, 0.6445, 0.8579], ["O", 0.237, 0.7722, 0.7973], ["O", 0.6383, 0.7918, 0.6424], ["Pr", 0.0255, 0.8573, 0.6795], ["O", 0.8096, 0.4459, 0.9059], ["O", 0.5035, 0.1091, 0.6979], ["O", 0.6559, 0.4324, 0.6864], ["O", 0.9749, 0.9886, 0.6457], ["O", 0.8485, 0.4715, 0.7395], ["Pr", 0.9316, 0.9598, 0.7549], ["O", 0.6364, 0.9895, 0.9036], ["Sc", 0.3088, 0.1066, 0.8762], ["O", 0.3583, 0.1276, 0.792], ["O", 0.6335, 0.3319, 0.96], ["Sc", 0.8103, 0.5001, 0.821], ["Pr", 0.0236, 0.5089, 0.8752], ["O", 0.7078, 0.1301, 0.7595], ["Pr", 0.5879, 0.5998, 0.7927], ["Pr", 0.618, 0.8041, 0.8601], ["O", 0.8313, 0.1407, 0.9587], ["Sc", 0.3471, 0.4848, 0.891], ["O", 0.8727, 0.9373, 0.8726], ["O", 0.0928, 0.9314, 0.7933], ["O", 0.3377, 0.7022, 0.6365], ["Pr", 0.3607, 0.3101, 0.675], ["O", 0.15, 0.9243, 0.8543], ["Sc", 0.4497, 0.6698, 0.6657], ["O", 0.5035, 0.6876, 0.9036], ["O", 0.3119, 0.2338, 0.844], ["O", 0.6678, 0.3624, 0.8505], ["Pr", 0.2281, 0.5513, 0.8089], ["Sc", 0.7139, 0.5362, 0.8782], ["O", 0.8625, 0.1969, 0.6436], ["O", 0.1192, 0.027, 0.9039], ["Sc", 0.9014, 0.5972, 0.9349], ["Sc", 0.0629, 0.3544, 0.6677], ["O", 0.3155, 0.4021, 0.7901], ["Pr", 0.4209, 0.8218, 0.9278], ["Pr", 0.6848, 0.2556, 0.6642], ["O", 0.8596, 0.6646, 0.7961], ["O", 0.4789, 0.1728, 0.9041], ["Pr", 0.3134, 0.071, 0.7386], ["Sc", 0.164, 0.1532, 0.94], ["Pr", 0.9145, 0.8593, 0.8263], ["Sc", 0.4724, 0.3151, 0.9329], ["O", 0.15, 0.3138, 0.9614], ["Sc", 0.6106, 0.0322, 0.7226], ["Sc", 0.206, 0.189, 0.7988], ["Sc", 0.1495, 0.4822, 0.947], ["Pr", 0.7836, 0.9826, 0.6714], ["Pr", 0.705, 0.2103, 0.9331], ["O", 0.4333, 0.0719, 0.8445], ["Sc", 0.1742, 0.6719, 0.6583], ["O", 0.6656, 0.6328, 0.8443], ["O", 0.4302, 0.9356, 0.7469], ["Sc", 0.625, 0.6347, 0.9356], ["O", 0.4998, 0.5053, 0.6415], ["O", 0.7797, 0.1912, 0.699], ["O", 0.224, 0.8097, 0.6915], ["O", 0.081, 0.2879, 0.706], ["O", 0.1491, 0.1665, 0.7565], ["O", 0.4849, 0.4811, 0.9599], ["Pr", 0.5756, 0.9229, 0.7894], ["O", 0.0525, 0.8614, 0.7336], ["O", 0.3041, 0.6556, 0.9633], ["O", 0.2375, 0.0711, 0.6892], ["O", 0.2131, 0.5414, 0.9088], ["O", 0.2312, 0.5603, 0.6846], ["O", 0.5457, 0.476, 0.9041], ["O", 0.182, 0.8519, 0.6403], ["O", 0.5176, 0.8242, 0.6963], ["O", 0.4351, 0.3136, 0.7298], ["O", 0.6423, 0.8102, 0.9571], ["O", 0.7975, 0.6542, 0.9619], ["Sc", 0.4883, 0.2607, 0.8228], ["O", 0.8084, 0.7103, 0.9086], ["Pr", 0.2813, 0.4008, 0.7401], ["Sc", 0.6192, 0.7293, 0.7223], ["O", 0.1392, 0.5127, 0.7572], ["O", 0.2136, 0.4492, 0.8569], ["O", 0.1922, 0.3319, 0.643], ["O", 0.6611, 0.0047, 0.8343], ["O", 0.4049, 0.1826, 0.6413], ["Sc", 0.3586, 0.9999, 0.6672], ["Pr", 0.8249, 0.9632, 0.9262], ["Pr", 0.0615, 0.1922, 0.8648], ["O", 0.3239, 0.1687, 0.9605], ["O", 0.0098, 0.4916, 0.644], ["O", 0.7857, 0.7759, 0.691], ["O", 0.0712, 0.7139, 0.911], ["O", 0.9953, 0.9972, 0.96], ["O", 0.9085, 0.2611, 0.8838], ["Pr", 0.3049, 0.7162, 0.7273], ["O", 0.4657, 0.6737, 0.7532], ["Sc", 0.0082, 0.8253, 0.8881], ["O", 0.7532, 0.8573, 0.7907], ["Sc", 0.6819, 0.6057, 0.666], ["Sc", 0.6555, 0.443, 0.7307], ["Sc", 0.2566, 0.9416, 0.8164], ["O", 0.8489, 0.6575, 0.6425], ["O", 0.4933, 0.562, 0.6956], ["O", 0.5326, 0.0247, 0.6431], ["O", 0.4691, 0.7103, 0.819]]}, "structure_after_r2scan": {"lattice_angstrom": [[9.567, 5.524, 0.0], [-9.567, 5.524, 0.0], [0.0, 0.0, 46.574]], "sites_fractional": [["Ga", 0.0052, 0.4988, 0.6039], ["Ga", 0.1713, 0.8406, 0.6016], ["Ga", 0.0011, 0.0018, 0.6068], ["Ga", 0.1772, 0.3356, 0.6044], ["Ga", 0.3364, 0.6731, 0.5989], ["Ga", 0.3458, 0.1687, 0.604], ["Ga", 0.5044, 0.5065, 0.6022], ["Ga", 0.6659, 0.8293, 0.6033], ["Ga", 0.5071, 0.001, 0.6045], ["Ga", 0.6685, 0.3371, 0.5929], ["Ga", 0.8425, 0.6721, 0.6036], ["Ga", 0.8451, 0.1733, 0.6043], ["N", 0.1642, 0.6685, 0.5882], ["N", 0.3429, 0.0034, 0.5887], ["N", 0.1736, 0.1658, 0.5911], ["N", 0.3371, 0.5036, 0.5884], ["N", 0.5072, 0.839, 0.5877], ["N", 0.5021, 0.3389, 0.5874], ["N", 0.6741, 0.6684, 0.5886], ["N", 0.8346, 0.0014, 0.5905], ["N", 0.6747, 0.1711, 0.5893], ["N", 0.8404, 0.5027, 0.589], ["N", 0.0038, 0.8398, 0.5891], ["N", 0.0102, 0.3364, 0.5892], ["Ga", 0.1657, 0.667, 0.5466], ["Ga", 0.3349, 0.0005, 0.5471], ["Ga", 0.1667, 0.1657, 0.5483], ["Ga", 0.3329, 0.4995, 0.5467], ["Ga", 0.5019, 0.8349, 0.5465], ["Ga", 0.4972, 0.3338, 0.5456], ["Ga", 0.6678, 0.6674, 0.547], ["Ga", 0.8338, 0.9997, 0.5481], ["Ga", 0.6676, 0.164, 0.5464], ["Ga", 0.8373, 0.5035, 0.5461], ["Ga", 0.0005, 0.8353, 0.5474], ["Ga", 0.0018, 0.3338, 0.5474], ["N", 0.0, 0.5, 0.5329], ["N", 0.1667, 0.8333, 0.5329], ["N", 0.0, 0.0, 0.5329], ["N", 0.1667, 0.3333, 0.5329], ["N", 0.3333, 0.6667, 0.5329], ["N", 0.3333, 0.1667, 0.5329], ["N", 0.5, 0.5, 0.5329], ["N", 0.6667, 0.8333, 0.5329], ["N", 0.5, 0.0, 0.5329], ["N", 0.6667, 0.3333, 0.5329], ["N", 0.8333, 0.6667, 0.5329], ["N", 0.8333, 0.1667, 0.5329], ["Ga", 0.0, 0.5, 0.4909], ["Ga", 0.1667, 0.8333, 0.4909], ["Ga", 0.0, 0.0, 0.4909], ["Ga", 0.1667, 0.3333, 0.4909], ["Ga", 0.3333, 0.6667, 0.4909], ["Ga", 0.3333, 0.1667, 0.4909], ["Ga", 0.5, 0.5, 0.4909], ["Ga", 0.6667, 0.8333, 0.4909], ["Ga", 0.5, 0.0, 0.4909], ["Ga", 0.6667, 0.3333, 0.4909], ["Ga", 0.8333, 0.6667, 0.4909], ["Ga", 0.8333, 0.1667, 0.4909], ["N", 0.1667, 0.6667, 0.4772], ["N", 0.3333, 1.0, 0.4772], ["N", 0.1667, 0.1667, 0.4772], ["N", 0.3333, 0.5, 0.4772], ["N", 0.5, 0.8333, 0.4772], ["N", 0.5, 0.3333, 0.4772], ["N", 0.6667, 0.6667, 0.4772], ["N", 0.8333, 1.0, 0.4772], ["N", 0.6667, 0.1667, 0.4772], ["N", 0.8333, 0.5, 0.4772], ["N", 0.0, 0.8333, 0.4772], ["N", 1.0, 0.3333, 0.4772], ["Ga", 0.1667, 0.6667, 0.4351], ["Ga", 0.3333, 1.0, 0.4351], ["Ga", 0.1667, 0.1667, 0.4351], ["Ga", 0.3333, 0.5, 0.4351], ["Ga", 0.5, 0.8333, 0.4351], ["Ga", 0.5, 0.3333, 0.4351], ["Ga", 0.6667, 0.6667, 0.4351], ["Ga", 0.8333, 1.0, 0.4351], ["Ga", 0.6667, 0.1667, 0.4351], ["Ga", 0.8333, 0.5, 0.4351], ["Ga", 0.0, 0.8333, 0.4351], ["Ga", 1.0, 0.3333, 0.4351], ["N", 0.0, 0.5, 0.4214], ["N", 0.1667, 0.8333, 0.4214], ["N", 0.0, 0.0, 0.4214], ["N", 0.1667, 0.3333, 0.4214], ["N", 0.3333, 0.6667, 0.4214], ["N", 0.3333, 0.1667, 0.4214], ["N", 0.5, 0.5, 0.4214], ["N", 0.6667, 0.8333, 0.4214], ["N", 0.5, 0.0, 0.4214], ["N", 0.6667, 0.3333, 0.4214], ["N", 0.8333, 0.6667, 0.4214], ["N", 0.8333, 0.1667, 0.4214], ["Ga", 0.0, 0.5, 0.3794], ["Ga", 0.1667, 0.8333, 0.3794], ["Ga", 0.0, 0.0, 0.3794], ["Ga", 0.1667, 0.3333, 0.3794], ["Ga", 0.3333, 0.6667, 0.3794], ["Ga", 0.3333, 0.1667, 0.3794], ["Ga", 0.5, 0.5, 0.3794], ["Ga", 0.6667, 0.8333, 0.3794], ["Ga", 0.5, 0.0, 0.3794], ["Ga", 0.6667, 0.3333, 0.3794], ["Ga", 0.8333, 0.6667, 0.3794], ["Ga", 0.8333, 0.1667, 0.3794], ["N", 0.1667, 0.6667, 0.3656], ["N", 0.3333, 1.0, 0.3656], ["N", 0.1667, 0.1667, 0.3656], ["N", 0.3333, 0.5, 0.3656], ["N", 0.5, 0.8333, 0.3656], ["N", 0.5, 0.3333, 0.3656], ["N", 0.6667, 0.6667, 0.3656], ["N", 0.8333, 1.0, 0.3656], ["N", 0.6667, 0.1667, 0.3656], ["N", 0.8333, 0.5, 0.3656], ["N", 0.0, 0.8333, 0.3656], ["N", 1.0, 0.3333, 0.3656], ["H", 0.3333, 1.0, 0.3437], ["H", 0.1667, 0.1667, 0.3437], ["H", 0.3333, 0.5, 0.3437], ["H", 0.5, 0.8333, 0.3437], ["H", 0.6667, 0.6667, 0.3437], ["H", 0.6667, 0.1667, 0.3437], ["H", 0.8333, 0.5, 0.3437], ["H", 0.0, 0.8333, 0.3437], ["H", 1.0, 0.3333, 0.3437], ["Ga", 0.9898, 0.4962, 0.0007], ["Ga", 0.1639, 0.8319, 0.0074], ["Ga", 0.9948, 0.9977, 0.9986], ["Ga", 0.1629, 0.3284, 0.0007], ["Ga", 0.3318, 0.6661, 0.0022], ["Ga", 0.3307, 0.1665, 0.9994], ["Ga", 0.4938, 0.4955, 0.9989], ["Ga", 0.6608, 0.8294, 0.9968], ["Ga", 0.5026, 0.0016, 0.9975], ["Ga", 0.6587, 0.3322, 0.9989], ["Ga", 0.822, 0.6612, 0.0002], ["Ga", 0.833, 0.1617, 0.9974], ["N", 0.1604, 0.6629, 0.0147], ["N", 0.3333, 0.9997, 0.013], ["N", 0.1623, 0.1618, 0.0139], ["N", 0.3291, 0.4969, 0.0141], ["N", 0.4993, 0.8344, 0.0132], ["N", 0.4944, 0.3307, 0.0142], ["N", 0.6583, 0.665, 0.0136], ["N", 0.8275, 0.994, 0.0127], ["N", 0.6679, 0.1682, 0.0124], ["N", 0.826, 0.4971, 0.014], ["N", 0.9946, 0.8301, 0.0132], ["N", 0.9959, 0.3312, 0.0133], ["Ga", 0.1658, 0.6645, 0.0568], ["Ga", 0.3362, 0.0024, 0.0559], ["Ga", 0.1662, 0.1661, 0.0555], ["Ga", 0.3334, 0.4989, 0.0557], ["Ga", 0.5016, 0.8346, 0.0551], ["Ga", 0.4999, 0.3337, 0.0555], ["Ga", 0.6646, 0.6669, 0.0552], ["Ga", 0.8317, 0.999, 0.0547], ["Ga", 0.6678, 0.1675, 0.0545], ["Ga", 0.8317, 0.4991, 0.0556], ["Ga", 0.9971, 0.8332, 0.0561], ["Ga", 0.9989, 0.3321, 0.0552], ["N", 0.0, 0.5, 0.0695], ["N", 0.1667, 0.8333, 0.0695], ["N", 0.0, 0.0, 0.0695], ["N", 0.1667, 0.3333, 0.0695], ["N", 0.3333, 0.6667, 0.0695], ["N", 0.3333, 0.1667, 0.0695], ["N", 0.5, 0.5, 0.0695], ["N", 0.6667, 0.8333, 0.0695], ["N", 0.5, 0.0, 0.0695], ["N", 0.6667, 0.3333, 0.0695], ["N", 0.8333, 0.6667, 0.0695], ["N", 0.8333, 0.1667, 0.0695], ["Ga", 0.0, 0.5, 0.1115], ["Ga", 0.1667, 0.8333, 0.1115], ["Ga", 0.0, 0.0, 0.1115], ["Ga", 0.1667, 0.3333, 0.1115], ["Ga", 0.3333, 0.6667, 0.1115], ["Ga", 0.3333, 0.1667, 0.1115], ["Ga", 0.5, 0.5, 0.1115], ["Ga", 0.6667, 0.8333, 0.1115], ["Ga", 0.5, 0.0, 0.1115], ["Ga", 0.6667, 0.3333, 0.1115], ["Ga", 0.8333, 0.6667, 0.1115], ["Ga", 0.8333, 0.1667, 0.1115], ["N", 0.1667, 0.6667, 0.1253], ["N", 0.3333, 1.0, 0.1253], ["N", 0.1667, 0.1667, 0.1253], ["N", 0.3333, 0.5, 0.1253], ["N", 0.5, 0.8333, 0.1253], ["N", 0.5, 0.3333, 0.1253], ["N", 0.6667, 0.6667, 0.1253], ["N", 0.8333, 1.0, 0.1253], ["N", 0.6667, 0.1667, 0.1253], ["N", 0.8333, 0.5, 0.1253], ["N", 0.0, 0.8333, 0.1253], ["N", 1.0, 0.3333, 0.1253], ["Ga", 0.1667, 0.6667, 0.1673], ["Ga", 0.3333, 1.0, 0.1673], ["Ga", 0.1667, 0.1667, 0.1673], ["Ga", 0.3333, 0.5, 0.1673], ["Ga", 0.5, 0.8333, 0.1673], ["Ga", 0.5, 0.3333, 0.1673], ["Ga", 0.6667, 0.6667, 0.1673], ["Ga", 0.8333, 1.0, 0.1673], ["Ga", 0.6667, 0.1667, 0.1673], ["Ga", 0.8333, 0.5, 0.1673], ["Ga", 0.0, 0.8333, 0.1673], ["Ga", 1.0, 0.3333, 0.1673], ["N", 0.0, 0.5, 0.181], ["N", 0.1667, 0.8333, 0.181], ["N", 0.0, 0.0, 0.181], ["N", 0.1667, 0.3333, 0.181], ["N", 0.3333, 0.6667, 0.181], ["N", 0.3333, 0.1667, 0.181], ["N", 0.5, 0.5, 0.181], ["N", 0.6667, 0.8333, 0.181], ["N", 0.5, 0.0, 0.181], ["N", 0.6667, 0.3333, 0.181], ["N", 0.8333, 0.6667, 0.181], ["N", 0.8333, 0.1667, 0.181], ["Ga", 0.0, 0.5, 0.2231], ["Ga", 0.1667, 0.8333, 0.2231], ["Ga", 0.0, 0.0, 0.2231], ["Ga", 0.1667, 0.3333, 0.2231], ["Ga", 0.3333, 0.6667, 0.2231], ["Ga", 0.3333, 0.1667, 0.2231], ["Ga", 0.5, 0.5, 0.2231], ["Ga", 0.6667, 0.8333, 0.2231], ["Ga", 0.5, 0.0, 0.2231], ["Ga", 0.6667, 0.3333, 0.2231], ["Ga", 0.8333, 0.6667, 0.2231], ["Ga", 0.8333, 0.1667, 0.2231], ["N", 0.1667, 0.6667, 0.2368], ["N", 0.3333, 1.0, 0.2368], ["N", 0.1667, 0.1667, 0.2368], ["N", 0.3333, 0.5, 0.2368], ["N", 0.5, 0.8333, 0.2368], ["N", 0.5, 0.3333, 0.2368], ["N", 0.6667, 0.6667, 0.2368], ["N", 0.8333, 1.0, 0.2368], ["N", 0.6667, 0.1667, 0.2368], ["N", 0.8333, 0.5, 0.2368], ["N", 0.0, 0.8333, 0.2368], ["N", 1.0, 0.3333, 0.2368], ["H", 0.3333, 1.0, 0.2587], ["H", 0.1667, 0.1667, 0.2587], ["H", 0.3333, 0.5, 0.2587], ["H", 0.5, 0.8333, 0.2587], ["H", 0.6667, 0.6667, 0.2587], ["H", 0.6667, 0.1667, 0.2587], ["H", 0.8333, 0.5, 0.2587], ["H", 0.0, 0.8333, 0.2587], ["H", 1.0, 0.3333, 0.2587], ["O", 0.9913, 0.4904, 0.8224], ["O", 0.2859, 0.2982, 0.9065], ["Pr", 0.6627, 0.1594, 0.8652], ["O", 0.5147, 0.0079, 0.9588], ["O", 0.7596, 0.9544, 0.7251], ["Pr", 0.926, 0.3255, 0.7407], ["O", 0.9882, 0.5039, 0.9606], ["Pr", 0.0302, 0.7022, 0.7656], ["O", 0.6848, 0.6203, 0.7448], ["O", 0.0335, 0.1243, 0.8178], ["O", 0.6325, 0.4123, 0.7954], ["O", 0.9208, 0.6573, 0.8579], ["O", 0.2526, 0.7869, 0.796], ["O", 0.6379, 0.7932, 0.6424], ["Pr", 0.0301, 0.8671, 0.6797], ["O", 0.8191, 0.4524, 0.9058], ["O", 0.5098, 0.1163, 0.6979], ["O", 0.6546, 0.4352, 0.6854], ["O", 0.9733, 0.9921, 0.6458], ["O", 0.8568, 0.4853, 0.7388], ["Pr", 0.9389, 0.9786, 0.7567], ["O", 0.6415, 0.9961, 0.9025], ["Sc", 0.3173, 0.1216, 0.8752], ["O", 0.3619, 0.1407, 0.7917], ["O", 0.6366, 0.3315, 0.9597], ["Sc", 0.8197, 0.5078, 0.8204], ["Pr", 0.028, 0.5091, 0.8749], ["O", 0.7295, 0.1366, 0.7598], ["Pr", 0.5967, 0.6095, 0.7926], ["Pr", 0.6221, 0.8135, 0.8589], ["O", 0.8386, 0.1467, 0.958], ["Sc", 0.3516, 0.4887, 0.8892], ["O", 0.8686, 0.944, 0.8707], ["O", 0.0984, 0.9304, 0.7915], ["O", 0.3358, 0.7046, 0.637], ["Pr", 0.3731, 0.3178, 0.6754], ["O", 0.1563, 0.9395, 0.8539], ["Sc", 0.4485, 0.6724, 0.6663], ["O", 0.5137, 0.6913, 0.9021], ["O", 0.3209, 0.252, 0.8441], ["O", 0.6781, 0.3732, 0.8503], ["Pr", 0.2363, 0.5633, 0.8081], ["Sc", 0.7228, 0.5458, 0.8773], ["O", 0.8629, 0.1993, 0.6436], ["O", 0.1025, 0.0373, 0.903], ["Sc", 0.9094, 0.6041, 0.9342], ["Sc", 0.0641, 0.3569, 0.6684], ["O", 0.329, 0.4195, 0.79], ["Pr", 0.4357, 0.8236, 0.9279], ["Pr", 0.6848, 0.2557, 0.6643], ["O", 0.8629, 0.6692, 0.7956], ["O", 0.4848, 0.1771, 0.9033], ["Pr", 0.3122, 0.0775, 0.7383], ["Sc", 0.1668, 0.1625, 0.9394], ["Pr", 0.9219, 0.8619, 0.8262], ["Sc", 0.4784, 0.3178, 0.9325], ["O", 0.1568, 0.3235, 0.961], ["Sc", 0.624, 0.0459, 0.7236], ["Sc", 0.218, 0.2088, 0.7989], ["Sc", 0.1558, 0.4916, 0.9464], ["Pr", 0.7799, 0.9833, 0.6716], ["Pr", 0.7114, 0.2135, 0.932], ["O", 0.4361, 0.0871, 0.8442], ["Sc", 0.1744, 0.6757, 0.6597], ["O", 0.6763, 0.6423, 0.8438], ["O", 0.4413, 0.9533, 0.7473], ["Sc", 0.6318, 0.6368, 0.9352], ["O", 0.5025, 0.5098, 0.6414], ["O", 0.7908, 0.2027, 0.6992], ["O", 0.2259, 0.8189, 0.6925], ["O", 0.0917, 0.3037, 0.7071], ["O", 0.1565, 0.1823, 0.757], ["O", 0.4891, 0.4847, 0.9596], ["Pr", 0.5757, 0.9221, 0.7884], ["O", 0.0529, 0.8762, 0.7328], ["O", 0.3097, 0.6618, 0.9635], ["O", 0.2415, 0.0785, 0.6885], ["O", 0.2234, 0.5505, 0.9082], ["O", 0.2355, 0.5701, 0.6856], ["O", 0.5578, 0.4809, 0.9043], ["O", 0.1826, 0.8555, 0.6409], ["O", 0.5238, 0.8306, 0.6961], ["O", 0.438, 0.3179, 0.7286], ["O", 0.6464, 0.8133, 0.9561], ["O", 0.7991, 0.6514, 0.9618], ["Sc", 0.4959, 0.2734, 0.8225], ["O", 0.82, 0.7223, 0.9088], ["Pr", 0.294, 0.4156, 0.7399], ["Sc", 0.627, 0.7371, 0.7222], ["O", 0.1501, 0.5292, 0.7568], ["O", 0.213, 0.4526, 0.8564], ["O", 0.1962, 0.336, 0.644], ["O", 0.65, 0.0089, 0.8333], ["O", 0.4155, 0.1889, 0.6411], ["Sc", 0.3616, 0.0048, 0.6678], ["Pr", 0.8329, 0.9655, 0.9236], ["Pr", 0.0616, 0.1917, 0.8644], ["O", 0.3246, 0.1712, 0.96], ["O", 0.0143, 0.4945, 0.6441], ["O", 0.7877, 0.779, 0.6906], ["O", 0.0821, 0.7225, 0.9108], ["O", 0.0, 0.0029, 0.9595], ["O", 0.9095, 0.2633, 0.8839], ["Pr", 0.3165, 0.7307, 0.7279], ["O", 0.4784, 0.6924, 0.7541], ["Sc", 0.0176, 0.8307, 0.8877], ["O", 0.7594, 0.8642, 0.7915], ["Sc", 0.6862, 0.612, 0.6654], ["Sc", 0.6593, 0.4466, 0.7303], ["Sc", 0.263, 0.9531, 0.8153], ["O", 0.8547, 0.6628, 0.6425], ["O", 0.4919, 0.5657, 0.6964], ["O", 0.5359, 0.0253, 0.6434], ["O", 0.4729, 0.7143, 0.8191]]}, "definitions": "The barrier for holes is the channel's valence edge less the insulator's, and that for electrons is the insulator's conduction edge less the channel's. By our own rule, the glass's valence edge passes over one filled level for every 20 anions, which in oxides usually puts it 0.2 to 0.7 eV under the highest, and with nitrogen can put it further. Its conduction edge passes over up to as many empty levels that are spread over fewer than ten atoms.", "run_times": ["r²SCAN and HSE06 on the channel's crystal in our DFT code (4 atoms): 11 s on 16 vCPUs (Intel Xeon).", "melt, quench and vibrations of the glass with PET-MAD, 6 runs (100 atoms): 1,137 to 1,873 s each on 4 vCPUs (AMD EPYC).", "r²SCAN relaxation of the glass in our DFT code, 6 runs (100 atoms): 217 to 840 s each on 16 vCPUs (Intel Xeon).", "levels of the glass in our DFT code, once with HSE06 and twice with dielectric-dependent PBE0, 6 runs (100 atoms): 319 to 1,586 s each on 16 vCPUs (Intel Xeon).", "melt and quench of the insulator on the channel with PET-MAD, 10 runs (282 atoms): 1,145 to 1,337 s each on 16 vCPUs (AMD EPYC).", "r²SCAN relaxation of the stack in our DFT code, 10 runs (372 atoms): 489 to 1,233 s each on 16 vCPUs (Intel Xeon)."]}